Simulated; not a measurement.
{"formula": "LiPdCrO4", "space_group": "Imma", "property": "a calculation that gave no result", "of": {"calculation": "magnetocrystalline anisotropy", "settings": {"functional": "r2SCAN", "self-consistent": false}}, "method": {"name": "magnetocrystalline anisotropy, for the crystal as relaxed in r²SCAN+U (U = 1 eV on Cr)", "program": "dft"}, "notes": ["The remaining notes are on the crystal's structure and ground state.", "In our tests on oxides, the gap in r²SCAN with a U missed measured ones by 0.5 eV on average, and was about as often too wide as too narrow.", "r²SCAN+U can choose the wrong magnetic order, or give one to a crystal that really has none."], "structure": {"cell": {"a": 5.843, "b": 6.01, "c": 8.393}, "sites": [["Li", "4e", 0, 0.25, 0.6373], ["Pd", "4a", 0, 0, 0], ["Cr", "4c", 0.25, 0.25, 0.25], ["O", "8h", 0, 0.0271, 0.2391], ["O", "8i", 0.229, 0.25, 0.0131]], "relaxed_in": "r²SCAN+U (U = 1 eV on Cr)", "starting_structure": "a calculated one from the Alexandria database"}, "ground_state": {"method": "r²SCAN+U", "program": "dft", "energy_above_hull_meV_per_atom": 0, "magnetic_order": "antiferromagnetic"}, "notes_on_the_results": {"notes": ["The anisotropy is not settled, since spin–orbit coupling cants the spins or mixes the levels too strongly for second variation to hold. Second variation gives K = 1.11 MJ/m³, which isn't given as a value. Spin–orbit coupling is added to the collinear state by second variation. In r²SCAN the spin moments within atomic spheres are Cr ±2.35 μB. This calculation leaves out the U, so its moments and gap differ from the ground state's. Without spin–orbit coupling, and on a rough k-mesh, the gap is about 0.7 eV. The finest k-mesh has 512 points, with 163 empty bands and a smearing of 0.05 eV."]}, "run_times": {"this_calculation": ["r²SCAN single point with force-theorem magnetic anisotropy, 3 runs (28 atoms, spin-polarised): from 62 s (64 k-points) to 5.5 min (64 k-points, 512-point k-mesh for the non-self-consistent bands) on 16 vCPUs, summing to 8.5 min.", "pymatgen, Ewald sums of magnetic dipoles: 1 s on 4 vCPUs (AMD EPYC).", "Together these used 2.3 vCPU-hours."]}}